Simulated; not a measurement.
{"material": "amorphous SiO₂/largely crystalline HfO₂ with an oxide layer of 50% Al and 50% Mg", "family": "dipole layers between amorphous silica and largely crystalline hafnia", "design": {"dopant": "Al", "codopant": "Mg", "share": 50}, "added_cations_1e14_per_cm2": {"Al": 3.63, "Mg": 3.63}, "method": "Learned potentials made this structure. NEP89 quenched the two films, and PET-MAD relaxed them, and then, with every mass set to 25 u, melted the middle of the stack at 5000 K, held it at 3200 K for 4.5 ps, cooled it to 1400 K in 9 ps and then to 100 K, and relaxed it. r²SCAN at 500 eV (PAW, Γ point, dipole correction) then relaxed it for up to 12 steps, towards 0.12 eV/Å. Atoms tagged 0 stayed where the potentials put them, and those tagged 2 moved as one body. The undoped stacks' and crystalline oxides' values were calculated beforehand in the DFT code, with the same PAW files. A threshold shift is the vacuum step of a blank, which is the same stack with a layer of HfO₂, less this stack's.", "check_against_measurements": "This method missed its check: for six elements, differences between mean shifts were 0.32 V off, where 0.25 was allowed and predicting no change gives 0.44. That supports a large change's direction, and not its size. The other quantities are unchecked. Measured with Al alone, in other stacks: +40 mV for each 10¹⁴/cm² (Suarez-Segovia et al., IEEE Electron Device Letters), and +0.12 V for 0.56 nm of its oxide (Zheng et al., IEEE Transactions on Electron Devices, 2022).", "limits": "There is no silicon channel, gate metal or fixed charge, and the layer was put at the interface by hand. The potentials have no explicit long-range electrostatics. PET-MAD's energies favour large dipoles more than r²SCAN's do, so it probably exaggerates differences between layers. The slab's free faces can set its gap. The melt's height is fixed by an assumed volume for each oxide, which the added thickness mostly repeats.", "note": "This is one small glass. Its step scatters from glass to glass by 0.6 to 1.2 V, depending on the layer, so only the mean of many is a prediction. A state's shares are as the DFT code divides it among the atoms, and another division would give other shares.", "zero_of_the_shifts": "The blank only adds HfO₂ to HfO₂, which should shift nothing, yet its vacuum step lies 0.26 ± 0.05 V from that of the stack with no layer, for an unknown cause. So the zero of these shifts is unsure by about that much, and those from the blank were mostly more negative than the measured ones.", "threshold_shift_of_all_cells_V": {"mean": -0.264, "standard_error": 0.083, "cells": 128, "mean_from_the_stack_with_no_layer": 0.0}, "r2SCAN": {"vacuum_step_hafnia_less_silica_eV": -1.768, "slab_gap_eV": 3.32, "highest_filled_state_shares": {"O": 0.94, "Si": 0.03, "Hf": 0.01, "Al": 0.0, "Mg": 0.01}, "lowest_empty_state_shares": {"O": 0.4, "Si": 0.0, "Hf": 0.6, "Al": 0.0, "Mg": 0.0}, "threshold_shift_V": 1.221, "largest_force_left_eV_per_angstrom": 0.107, "dopants": {"Al": {"effective_coordination_number": 3.92, "oxygen_bond_angstrom": 1.754, "share_of_its_oxygens_on_Si": 0.6, "share_of_its_oxygens_on_Hf": 0.53}, "Mg": {"effective_coordination_number": 3.82, "oxygen_bond_angstrom": 2.028, "share_of_its_oxygens_on_Si": 0.5, "share_of_its_oxygens_on_Hf": 0.57}}, "Si_O_Si_bridges": 39, "oxygens_on_one_Si": 18, "O_O_bonds": 0}, "structure_from_the_learned_potentials": {"cell_angstrom": [10.5, 10.5, 28.0], "elements": "O O Si Si O O O O O Si O O O Si Si Si O O Si O Si O O Si O Si O Si O O O O O O O Si Si O Si O Si Si Si O O O Si Si O Si O O O O Si O O Si O O O O O O Si O O O O O Si O Hf O O O O Hf Hf Hf O O O O O Hf O Hf O Hf O O O O Hf Hf O O Hf O O O Hf Hf Hf O O O O Hf O O Hf O O Hf Hf O O O O O O O O Hf O Hf O O O O Hf O O O Hf Hf O Hf O O Hf O Al Mg Al Mg O O O Al O O Mg O O O Al Mg O O", "tags": "010111000101001111101011001110110110000000100001010000011011101101010011221212221111212121112222121211121222112221121122122111121112122122211212111111111111111111", "positions_angstrom": [[4.548, 9.423, 6.254], [9.806, 3.384, 9.396], [1.286, 8.733, 8.863], [0.19, 2.018, 9.809], [5.896, 4.444, 13.916], [3.738, 1.932, 10.94], [8.358, 1.677, 8.424], [8.595, 7.397, 7.717], [8.01, 4.345, 7.529], [4.873, 5.584, 10.002], [7.079, 8.586, 5.764], [9.869, 0.841, 10.554], [4.397, 6.359, 8.641], [4.321, 5.8, 7.144], [7.688, 10.172, 13.638], [2.406, 2.001, 11.841], [9.066, 8.857, 10.054], [2.494, 3.112, 13.013], [7.664, 5.951, 11.241], [0.946, 1.65, 8.406], [9.385, 7.489, 9.199], [2.76, 8.645, 8.175], [5.947, 1.506, 9.653], [4.956, 1.693, 16.533], [8.089, 6.135, 5.538], [7.242, 4.876, 6.185], [6.245, 10.379, 14.177], [4.557, 2.394, 9.651], [4.179, 0.535, 15.722], [6.336, 0.711, 5.282], [7.185, 7.087, 12.302], [8.866, 0.496, 14.466], [6.229, 2.314, 7.321], [6.667, 5.322, 17.152], [3.282, 6.015, 13.639], [0.662, 1.818, 6.795], [0.393, 9.435, 6.188], [3.767, 2.085, 8.256], [6.037, 2.273, 5.724], [2.039, 2.406, 6.219], [8.977, 3.139, 7.993], [6.831, 1.205, 8.322], [9.404, 9.935, 11.253], [0.237, 0.528, 5.889], [6.647, 10.227, 7.701], [4.456, 2.57, 5.583], [3.451, 2.866, 6.838], [7.216, 7.279, 13.927], [1.895, 8.942, 5.746], [2.806, 6.607, 12.173], [9.952, 2.892, 6.71], [6.951, 3.549, 5.212], [3.434, 4.455, 7.121], [9.718, 8.455, 5.595], [8.378, 7.651, 6.13], [4.739, 3.988, 9.76], [1.51, 5.977, 11.525], [3.227, 8.516, 6.601], [8.013, 10.27, 12.051], [2.703, 8.202, 12.408], [2.107, 0.571, 12.417], [3.613, 6.975, 6.274], [9.197, 1.815, 16.935], [6.48, 5.74, 10.196], [6.135, 9.835, 6.203], [8.973, 6.299, 10.29], [0.512, 7.299, 9.039], [9.274, 5.164, 16.863], [0.296, 9.447, 7.801], [5.799, 5.492, 6.578], [1.392, 3.56, 14.125], [1.413, 9.532, 10.21], [1.524, 0.156, 21.258], [5.358, 8.91, 20.779], [8.137, 6.06, 14.515], [0.155, 0.16, 22.731], [9.298, 7.207, 18.566], [9.361, 1.906, 22.358], [1.523, 7.156, 21.257], [9.361, 8.904, 22.361], [1.257, 7.156, 19.197], [0.51, 2.346, 14.684], [6.542, 10.474, 19.101], [10.429, 9.406, 12.461], [5.404, 7.159, 22.737], [10.402, 8.922, 18.631], [8.215, 0.156, 22.787], [5.255, 5.467, 18.598], [2.636, 1.906, 20.975], [10.35, 5.418, 18.63], [1.214, 3.647, 19.082], [4.114, 6.22, 11.235], [0.156, 7.159, 22.732], [8.215, 3.657, 22.785], [4.108, 8.905, 22.362], [6.772, 7.156, 21.263], [6.412, 3.542, 19.029], [0.108, 5.412, 20.774], [10.315, 9.21, 14.86], [7.884, 1.906, 20.975], [3.888, 3.898, 18.9], [9.237, 0.182, 18.945], [7.891, 3.691, 17.241], [1.523, 3.656, 21.258], [5.386, 8.789, 18.646], [8.215, 7.155, 22.788], [5.404, 0.158, 22.736], [7.884, 5.407, 20.974], [2.382, 4.146, 15.296], [2.444, 0.058, 16.885], [7.886, 8.906, 20.975], [5.404, 3.658, 22.737], [4.108, 5.406, 22.363], [4.474, 3.215, 16.265], [1.403, 10.292, 15.289], [4.108, 1.905, 22.364], [4.374, 5.107, 14.898], [9.178, 3.603, 18.811], [0.109, 8.911, 20.775], [5.358, 5.411, 20.78], [6.54, 7.15, 19.07], [0.155, 3.658, 22.73], [2.963, 3.657, 22.785], [6.677, 8.921, 17.03], [8.176, 8.627, 14.142], [0.048, 1.889, 18.638], [1.622, 1.977, 17.205], [6.773, 0.155, 21.264], [4.302, 1.327, 18.047], [1.416, 5.501, 17.315], [9.351, 9.358, 16.754], [2.963, 0.156, 22.786], [2.606, 7.205, 17.651], [0.108, 1.911, 20.773], [2.637, 8.907, 20.971], [1.319, 0.185, 19.029], [9.36, 5.406, 22.36], [6.772, 3.657, 21.263], [5.357, 1.912, 20.779], [2.548, 3.782, 17.335], [3.925, 8.9, 17.161], [2.962, 7.156, 22.785], [7.854, 0.108, 17.478], [2.636, 5.407, 20.973], [1.692, 9.482, 11.917], [10.061, 5.735, 15.104], [9.413, 2.019, 15.145], [5.252, 9.22, 15.369], [8.255, 4.696, 12.137], [6.59, 1.692, 16.761], [1.413, 8.789, 17.307], [7.613, 4.47, 13.834], [0.277, 4.633, 13.638], [8.268, 3.358, 15.037], [7.757, 7.036, 17.336], [0.341, 7.439, 15.027], [5.8, 7.358, 14.699], [3.97, 5.754, 16.874], [4.94, 2.499, 19.161], [10.473, 4.946, 11.68], [1.187, 2.654, 10.911], [4.03, 7.135, 19.037]]}, "structure_after_r2SCAN": {"cell_angstrom": [10.5, 10.5, 28.0], "elements": "O O Si Si O O O O O Si O O O Si Si Si O O Si O Si O O Si O Si O Si O O O O O O O Si Si O Si O Si Si Si O O O Si Si O Si O O O O Si O O Si O O O O O O Si O O O O O Si O Hf O O O O Hf Hf Hf O O O O O Hf O Hf O Hf O O O O Hf Hf O O Hf O O O Hf Hf Hf O O O O Hf O O Hf O O Hf Hf O O O O O O O O Hf O Hf O O O O Hf O O O Hf Hf O Hf O O Hf O Al Mg Al Mg O O O Al O O Mg O O O Al Mg O O", "tags": "010111000101001111101011001110110110000000100001010000011011101101010011221212221111212121112222121211121222112221121122122111121112122122211212111111111111111111", "positions_angstrom": [[4.548, 9.423, 6.254], [9.817, 3.39, 9.397], [1.286, 8.733, 8.863], [0.195, 2.015, 9.797], [5.88, 4.359, 13.684], [3.752, 1.807, 10.895], [8.358, 1.677, 8.424], [8.595, 7.397, 7.717], [8.01, 4.345, 7.529], [4.882, 5.563, 9.978], [7.079, 8.586, 5.764], [9.866, 0.848, 10.537], [4.397, 6.359, 8.641], [4.321, 5.8, 7.144], [7.621, 10.093, 13.502], [2.435, 1.953, 11.791], [9.065, 8.846, 10.01], [2.586, 3.1, 12.917], [7.674, 5.86, 11.106], [0.946, 1.65, 8.406], [9.393, 7.482, 9.167], [2.76, 8.645, 8.175], [5.969, 1.53, 9.654], [4.972, 1.602, 16.281], [8.089, 6.135, 5.538], [7.242, 4.876, 6.185], [6.152, 10.272, 13.96], [4.559, 2.374, 9.646], [4.144, 0.468, 15.491], [6.336, 0.711, 5.282], [7.172, 7.011, 12.135], [8.765, 0.407, 14.388], [6.229, 2.314, 7.321], [6.72, 5.262, 16.92], [3.224, 5.986, 13.561], [0.662, 1.818, 6.795], [0.393, 9.435, 6.188], [3.767, 2.085, 8.256], [6.037, 2.273, 5.724], [2.039, 2.406, 6.219], [8.977, 3.139, 7.993], [6.831, 1.205, 8.322], [9.403, 9.928, 11.186], [0.237, 0.528, 5.889], [6.647, 10.227, 7.701], [4.456, 2.57, 5.583], [3.451, 2.866, 6.838], [7.18, 7.188, 13.754], [1.895, 8.942, 5.746], [2.833, 6.601, 12.086], [9.952, 2.892, 6.71], [6.951, 3.549, 5.212], [3.434, 4.455, 7.121], [9.718, 8.455, 5.595], [8.378, 7.651, 6.13], [4.655, 3.97, 9.816], [1.586, 5.958, 11.358], [3.227, 8.516, 6.601], [7.995, 10.255, 11.94], [2.706, 8.19, 12.362], [2.089, 0.553, 12.405], [3.613, 6.975, 6.274], [9.229, 1.763, 16.721], [6.505, 5.644, 10.051], [6.135, 9.835, 6.203], [9.002, 6.259, 10.215], [0.512, 7.299, 9.039], [9.316, 5.126, 16.652], [0.296, 9.447, 7.801], [5.799, 5.492, 6.578], [1.394, 3.518, 13.951], [1.395, 9.554, 10.196], [1.61, 0.09, 21.015], [5.445, 8.845, 20.536], [8.107, 5.974, 14.332], [0.242, 0.094, 22.488], [9.359, 7.131, 18.379], [9.447, 1.84, 22.115], [1.609, 7.091, 21.014], [9.447, 8.839, 22.118], [1.331, 7.105, 18.971], [0.485, 2.28, 14.417], [6.611, 10.416, 18.86], [10.414, 9.381, 12.399], [5.49, 7.094, 22.494], [10.454, 8.846, 18.402], [8.302, 0.09, 22.543], [5.315, 5.409, 18.359], [2.722, 1.84, 20.731], [10.415, 5.358, 18.406], [1.299, 3.572, 18.866], [4.211, 6.262, 11.231], [0.242, 7.093, 22.488], [8.302, 3.591, 22.542], [4.194, 8.839, 22.119], [6.858, 7.091, 21.02], [6.517, 3.456, 18.78], [0.195, 5.346, 20.531], [10.286, 9.119, 14.664], [7.97, 1.841, 20.732], [3.993, 3.814, 18.681], [9.309, 0.12, 18.699], [7.956, 3.64, 17.028], [1.61, 3.591, 21.014], [5.446, 8.728, 18.403], [8.301, 7.09, 22.545], [5.49, 0.092, 22.492], [7.971, 5.342, 20.731], [2.343, 4.082, 15.154], [2.438, -0.008, 16.656], [7.972, 8.84, 20.732], [5.49, 3.592, 22.494], [4.194, 5.34, 22.12], [4.492, 3.127, 16.026], [1.34, 10.242, 15.099], [4.195, 1.839, 22.121], [4.377, 5.003, 14.7], [9.266, 3.541, 18.585], [0.195, 8.845, 20.531], [5.444, 5.345, 20.537], [6.613, 7.098, 18.83], [0.242, 3.592, 22.486], [3.049, 3.591, 22.542], [6.698, 8.863, 16.788], [8.121, 8.546, 13.982], [0.097, 1.822, 18.405], [1.64, 1.915, 16.97], [6.859, 0.09, 21.02], [4.355, 1.252, 17.817], [1.48, 5.436, 17.13], [9.349, 9.219, 16.567], [3.05, 0.09, 22.543], [2.663, 7.137, 17.424], [0.195, 1.845, 20.529], [2.723, 8.841, 20.728], [1.398, 0.112, 18.784], [9.446, 5.34, 22.116], [6.858, 3.591, 21.02], [5.443, 1.846, 20.536], [2.598, 3.703, 17.15], [3.959, 8.839, 16.936], [3.049, 7.09, 22.541], [7.896, 0.041, 17.235], [2.722, 5.341, 20.73], [1.697, 9.473, 11.89], [10.048, 5.669, 14.862], [9.408, 1.949, 14.932], [5.192, 9.112, 15.158], [8.256, 4.602, 11.978], [6.604, 1.584, 16.493], [1.447, 8.703, 17.071], [7.592, 4.38, 13.64], [0.308, 4.594, 13.416], [8.278, 3.296, 14.844], [7.837, 6.981, 17.111], [0.332, 7.363, 14.83], [5.762, 7.245, 14.514], [4.018, 5.656, 16.671], [5.05, 2.415, 18.905], [10.535, 4.914, 11.448], [1.216, 2.634, 10.88], [4.103, 7.073, 18.8]]}, "run_times": ["melt and quench of 2 cells with the learned potential PET-MAD, 64 runs (162 atoms): 2,383 to 5,736 s each on 4 vCPUs (AMD EPYC, Intel Xeon).", "r²SCAN relaxation, 128 runs (162 atoms): 90 to 1,083 s each on 16 vCPUs (AMD EPYC, Intel Xeon).", "HSE06 single point, 4 runs (162 atoms): 473 to 665 s each on 16 vCPUs (AMD EPYC, Intel Xeon)."]}